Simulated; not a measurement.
{"formula": "Li3Nd2HoS6", "space_group": "C2/m", "property": "refractive index and optical absorption", "method": {"name": "r²SCAN by independent particles, moved to HSE06's gap, without excitons, local fields, phonons or spin–orbit coupling", "program": "our DFT code", "known_error": "We have no test with 4f electrons held in the core, and in our tests on 54 other crystals with direct gaps over 1.2 eV, it missed the refractive index measured below the gap by 3% on average."}, "notes": ["The 4f electrons of Nd and Ho are held in the core, so every transition from or to them is missing, and the real crystal can absorb light below these onsets.", "The onsets share the error of HSE06's gap. In our tests on six semiconductors with 4f electrons in the core, HSE06's gap was narrower than the measured one, mostly an edge of absorption, by 0.35 eV on average and by up to 0.6.", "Coordinates of k are in the reciprocal axes of the conventional cell.", "The remaining notes are on the crystal's structure and ground state.", "Nd and Ho are calculated as trivalent, with their 4f electrons held in the core, so those moments and levels are left out. Their PAW files are pslibrary's, regenerated with an added f projector that was set by agreement with VASP.", "The gap in r²SCAN is usually too narrow, but the 4f levels that are left out, above all Pr's and Tb's, can really lie inside a wide gap, and make the real one narrower still."], "structure": {"cell": {"a": 6.927, "b": 12.033, "c": 6.608, "beta": 110.08}, "sites": [["Li", "2a", 0, 0, 0], ["Li", "4g", 0, 0.3442, 0], ["Nd", "4h", 0, 0.1675, 0.5], ["Ho", "2d", 0, 0.5, 0.5], ["S", "4i", 0.2593, 0, 0.7518], ["S", "8j", 0.2443, 0.339, 0.7535]], "relaxed_in": "r²SCAN", "starting_structure": "a calculated one from the Alexandria database"}, "values": {"refractive_index_at_long_wavelengths": 2.34, "electronic_permittivity": 5.47, "refractive_index_at_589_nm": 2.47, "refractive_index_at_589_nm_by_polarisation": {"perpendicular to the ab plane": 2.39, "along a": 2.51, "along b": 2.51}, "birefringence_at_long_wavelengths": 0.102, "birefringence_at_589_nm": 0.123, "abbe_number": 13, "onset_of_direct_absorption_at_1_per_μm_eV": 3.59, "onset_above_band_gap_eV": 0.88, "onset_of_direct_absorption_at_10_per_μm_eV": 3.69, "direct_absorption_at_589_nm_per_μm": 0, "efficiency_of_an_ideal_solar_cell_0.5_μm_thick_by_direct_absorption_percent": 0.8}, "ground_state": {"method": "r²SCAN", "program": "our DFT code", "energy_above_hull_meV_per_atom": 22, "magnetic_order_without_4f_moments": "none"}, "notes_on_the_results": {"notes": ["Every transition is moved up by 0.55 eV, which makes the least direct gap 3.19 eV, as in HSE06. The band gap in HSE06 is 2.71 eV, and without phonons nothing is absorbed between the two.", "The transition across r²SCAN's least direct gap, at the zone-boundary point k = (0.5, 0.5, −0.5), is forbidden or nearly so: its Kane energy 2|p|²/m is under 0.01 eV. The first transition at that point whose mean Kane energy is 1 eV or more lies 0.44 eV higher.", "Direct absorption that is under 1 per μm, but can still matter in a thick piece, begins at the least direct gap of 3.19 eV.", "The polarisations' onsets lie close together: their spread, from where one reaches 1 per μm to where all do, is 0.05 eV.", "Up to 10 eV, the mean ε₂, smoothed by 0.1 eV, has peaks of 8.2 at 4.4 eV and 11 at 7.0 eV.", "Sunlight (AM1.5G) offers 3.9 mA/cm² above the band gap of 2.71 eV, of which a film 500 nm thick on a mirror, with no reflection at its front, absorbs 0.4 by direct transitions. With only the radiative loss of a perfect absorber with that gap, a film's efficiency would be 0.8%. With so indirect a gap a real film also absorbs with a phonon's help, as silicon does, and could be far more efficient."]}, "run_times": {"this_property": ["Our DFT code, HSE06 single point with band energies (12 atoms, 36 k-points, bands at 3 k-points): 78 s on 16 vCPUs (Intel Xeon).", "Our DFT code, r²SCAN single point with independent-particle optics (12 atoms, 80 k-points, 104 bands, k·p interpolation between the k-points): 92 s on 4 vCPUs (Intel Xeon).", "Our DFT code, r²SCAN single point with independent-particle optics (12 atoms, 80 k-points, 1 k-point for the optics, 38 empty bands): 24 s on 4 vCPUs (Intel Xeon).", "Together these used 29 vCPU-minutes."]}}